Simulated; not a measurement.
{"fragment": "iPr-amd", "formula": "C8H17N2", "abbreviations": {"iPr-amd": "N,N'-diisopropylacetamidinate, C8H17N2"}, "face": "CoSi(100)", "about": "Part of a network of reactions for the thermal atomic layer deposition of CoSi on itself. The slab was cut from the crystal at rev-vdW-DF2's lattice (a = 4.419 Å), and is 7.5 Å thick, with its lowest 50% of atoms held and Co and Si outermost. In rev-vdW-DF2 it had the lowest surface energy, by only 1 to 3%, of 29 endings of 6 low-index faces that aren't polar, each in its smallest cell, at chemical potentials midway between those of the film's equilibria with its two neighbouring solids. In rev-vdW-DF2's tests of this slab with Cl, CO and an adatom, a finer k-mesh than the energies' moved an energy of adsorption by up to 0.008 eV (0.5%), a wider cell (where the site was the same) by 0.005 eV (0.3%), and more held layers by 0.01 eV (0.7%), where the percentages are of those energies' mean size. The clean slab has no moment in rev-vdW-DF2, but r²SCAN+rVV10 has a magnetic state that is 20 meV an atom lower, which isn't used.", "method": "Plane-wave PAW DFT. rev-vdW-DF2 made the structures and vibrations, from starts that learned potentials proposed, and r²SCAN+rVV10, optB88-vdW and RPBE are single points on those structures. optB88-vdW is close kin to rev-vdW-DF2, so their agreement shows little, and RPBE has no dispersion, so it binds large fragments too weakly. A star marks what is adsorbed. Each fragment is alone in its cell on a clean face, where a film that grows is crowded and rough. Energies are electronic, with no zero-point energy unless they say so. The slab is Co64Si64, with its lowest 64 atoms held, in a cell of 1.56 nm² by 25 Å, with a dipole correction. Its k-mesh is 2×2 shifted for structures and 2×2 shifted for energies, which are extrapolated from a Gaussian smearing of 0.2 eV. Each energy had a search for lower electronic states. rev-vdW-DF2's also tested for a magnet, and the other methods have spin only where it found one. Free molecules and solids were relaxed in rev-vdW-DF2 too, in cells and meshes of their own, and each method has one cutoff for them and the slab. Atoms count as bonded within 1.22 times the sum of their covalent radii plus 0.1 Å, and hollows of different stacking aren't told apart. Wavenumbers are with the slab held still, so by the reduced mass the stretch of a bond to one of its atoms is too low, by up to about half where that atom is much the lighter.", "search": "The learned potential PET-MAD relaxed 112 starts, which were made by docking it at random sites. It then tried 96 changes to the lowest. Another learned potential relaxed 144 more starts. DFT relaxed 4 of the proposed structures.", "known_errors": ["Against 9 binding energies of H, O and small molecules on Ru, Rh and Ir, derived from measurements, the mean absolute error was 0.33 eV (29% of the mean size) in rev-vdW-DF2, 0.49 (43%) in r²SCAN+rVV10, 0.33 (29%) in optB88-vdW and 0.29 (25%) in RPBE. In rev-vdW-DF2, all of them were too strong. RPBE's error is mostly that of NH₃ and two alkanes, which it binds too weakly or not at all. In rev-vdW-DF2, 7 differences between them of over 0.2 eV (0.61 on average) were 25% off, and 100% had the right sign. So rev-vdW-DF2 missed our pass mark (0.2 eV and 25%, with differences under 50% off and 85% right in sign). Trends between faces are barely tested. No measured case had a halogen, a precursor or a large ligand, or was on Mo or a compound.", "A random 75 early fragments were searched again, about three times as hard and from another seed. In rev-vdW-DF2 that found a state over 0.1 eV lower (3% of a mean formation energy) in 6 of them, by at most 0.8 eV. The larger ones among them had had about 50 to 65 starts on PET-MAD, where later ones have 112."], "formation_energy_eV": {"reaction": "8 CH4(g) + 2 NH3(g) → iPr-amd* + 10.5 H2(g)", "rev-vdW-DF2": 4.66, "r²SCAN+rVV10": 5.39, "optB88-vdW": 4.46, "RPBE": 7.95, "range": "3.49 eV, 62% of their mean size (0.93 eV without RPBE)", "signs": "agree"}, "in_rev-vdW-DF2": {"bonded": "N to 1 Co; N to 1 Si", "bonds_to_the_slab_Å": {"N6–Co(s)": [1.94], "N17–Si(s)": [1.83]}, "own_bonds_Å": {"C1–C5": 1.51, "C5–N6": 1.32, "N6–C7": 1.49, "C7–C9": 1.53, "C7–C13": 1.53, "C5–N17": 1.36, "N17–C18": 1.49, "C18–C20": 1.53, "C18–C24": 1.53}, "bader_charge_e": -0.67, "bader_charges_e": {"C1": 0.03, "C5": 1.0, "N6": -1.08, "C7": 0.31, "C9": 0.01, "C13": 0.02, "N17": -1.38, "C18": 0.33, "C20": 0.02, "C24": 0.02}, "work_function_eV": {"clean": 4.79, "with_it": 3.95}, "d_band_centre_of_the_bonded_atoms_when_clean_eV": -1.05, "largest_move_of_a_slab_atom_Å": 0.16, "poses_and_their_eV_above_it_on_the_structures_mesh": [["N to 1 Co; N to 1 Si", 0.0], ["N to 1 Si; N to 1 Co", 0.02], ["N to 1 Co; N to 1 Si", 0.02]], "structure_Å": "C1 0.00 0.00 4.11; H2 0.16 1.09 4.21; H3 0.80 -0.52 4.65; H4 -0.94 -0.23 4.61; C5 -0.03 -0.36 2.65; N6 1.05 -0.74 1.99; C7 2.39 -0.86 2.64; H8 3.06 -1.04 1.79; C9 2.92 0.42 3.30; H10 4.02 0.33 3.39; H11 2.71 1.29 2.67; H12 2.53 0.61 4.31; C13 2.50 -2.12 3.51; H14 2.16 -3.00 2.94; H15 3.56 -2.28 3.77; H16 1.93 -2.07 4.44; N17 -1.20 -0.20 1.96; C18 -2.54 -0.14 2.60; H19 -3.22 -0.17 1.74; C20 -2.85 1.18 3.31; H21 -2.36 1.29 4.29; H22 -3.94 1.25 3.48; H23 -2.56 2.03 2.68; C24 -2.89 -1.40 3.40; H25 -3.97 -1.41 3.61; H26 -2.37 -1.49 4.36; H27 -2.66 -2.30 2.80; Co(s) 1.08 -1.09 0.08; Si(s) -1.06 -0.07 0.15"}, "run_times": ["a search for a fragment's poses with the learned potential PET-MAD (155 atoms): 1,484 s on 16 vCPUs (AMD EPYC).", "relaxations with a learned potential, and not DFT (155 atoms): 45 s on one shared H100.", "rev-vdW-DF2 relaxation of a slab, 5 runs (128 to 155 atoms): 64 to 1,295 s each on 16 vCPUs (AMD EPYC, Intel Xeon).", "rev-vdW-DF2 single point on a slab, with a search for lower electronic states, 3 runs (128 to 155 atoms): 55 to 1,917 s each on 16 vCPUs (AMD EPYC).", "r²SCAN+rVV10 single point on a slab, with a search for lower electronic states, 2 runs (128 to 155 atoms): 196 to 236 s each on 16 vCPUs (AMD EPYC).", "optB88-vdW single point on a slab, with a search for lower electronic states, 2 runs (128 to 155 atoms): 63 to 70 s each on 16 vCPUs (AMD EPYC).", "RPBE single point on a slab, with a search for lower electronic states, 2 runs (128 to 155 atoms): 44 s each on 16 vCPUs (AMD EPYC).", "rev-vdW-DF2 force constants of an adsorbate by finite differences in the DFT code, 5 runs (155 atoms): 889 to 2,480 s each on 16 vCPUs (AMD EPYC, Intel Xeon)."]}